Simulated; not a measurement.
{"fragment": "cyclo[CH2CH2CH2CH2CH]", "formula": "C5H9", "face": "ScSi(010)", "about": "Part of a network of reactions for the thermal atomic layer deposition of ScSi on itself. The slab was cut from the crystal at rev-vdW-DF2's lattice (a = 3.975, b = 9.870, c = 3.658 Å), and is 7.6 Å thick, with its lowest 50% of atoms held and Sc and Si outermost. In rev-vdW-DF2 it had the lowest surface energy of 26 endings of 9 low-index faces that aren't polar, each in its smallest cell, at chemical potentials midway between those of the film's equilibria with its two neighbouring solids. In rev-vdW-DF2's tests of this slab with Cl, CO and an adatom, a finer k-mesh than the energies' moved an energy of adsorption by up to 0.01 eV (0.6%), a wider cell (where the site was the same) by 0.007 eV (0.3%), and more held layers by 0.02 eV (1.1%), where the percentages are of those energies' mean size. Its low work function can bring the program's warning of density in the vacuum, but 7.5 Å more vacuum moved the energies of HN(CH₃)₂, CH₃ and Br by at most 0.001 eV (0.1% of their binding).", "method": "Plane-wave PAW DFT. rev-vdW-DF2 made the structures and vibrations, from starts that learned potentials proposed, and r²SCAN+rVV10, optB88-vdW and RPBE are single points on those structures. optB88-vdW is close kin to rev-vdW-DF2, so their agreement shows little, and RPBE has no dispersion, so it binds large fragments too weakly. A star marks what is adsorbed. Each fragment is alone in its cell on a clean face, where a film that grows is crowded and rough. Energies are electronic, with no zero-point energy unless they say so. The slab is Sc32Si32, with its lowest 32 atoms held, in a cell of 1.16 nm² by 25 Å, with a dipole correction. Its k-mesh is 2×2 shifted for structures and 3×3 for energies, which are extrapolated from a Gaussian smearing of 0.2 eV. Each energy had a search for lower electronic states. rev-vdW-DF2's also tested for a magnet, and the other methods have spin only where it found one. Free molecules and solids were relaxed in rev-vdW-DF2 too, in cells and meshes of their own, and each method has one cutoff for them and the slab. Atoms count as bonded within 1.22 times the sum of their covalent radii plus 0.1 Å, and hollows of different stacking aren't told apart. Wavenumbers are with the slab held still, so by the reduced mass the stretch of a bond to one of its atoms is too low, by up to about half where that atom is much the lighter.", "search": "The learned potential PET-MAD relaxed 112 starts, which were made by docking it at random sites. It then tried 96 changes to the lowest. Another learned potential relaxed 144 more starts. DFT relaxed 5 of the proposed structures.", "known_errors": ["Against 9 binding energies of H, O and small molecules on Ru, Rh and Ir, derived from measurements, the mean absolute error was 0.33 eV (29% of the mean size) in rev-vdW-DF2, 0.49 (43%) in r²SCAN+rVV10, 0.33 (29%) in optB88-vdW and 0.29 (25%) in RPBE. In rev-vdW-DF2, all of them were too strong. RPBE's error is mostly that of NH₃ and two alkanes, which it binds too weakly or not at all. In rev-vdW-DF2, 7 differences between them of over 0.2 eV (0.61 on average) were 25% off, and 100% had the right sign. So rev-vdW-DF2 missed our pass mark (0.2 eV and 25%, with differences under 50% off and 85% right in sign). Trends between faces are barely tested. No measured case had a halogen, a precursor or a large ligand, or was on Mo or a compound.", "A random 75 early fragments were searched again, about three times as hard and from another seed. In rev-vdW-DF2 that found a state over 0.1 eV lower (3% of a mean formation energy) in 6 of them, by at most 0.8 eV. The larger ones among them had had about 50 to 65 starts on PET-MAD, where later ones have 112."], "formation_energy_eV": {"reaction": "5 CH4(g) → cyclo[CH2CH2CH2CH2CH]* + 5.5 H2(g)", "rev-vdW-DF2": 3.18, "r²SCAN+rVV10": 3.65, "optB88-vdW": 3.12, "RPBE": 4.72, "range": "1.60 eV, 44% of their mean size (0.53 eV without RPBE)", "signs": "agree"}, "in_rev-vdW-DF2": {"bonded": "C to 2 Sc; C to 1 Sc (×2); H to 1 Sc (×2)", "bonds_to_the_slab_Å": {"C1–Sc(s)": [2.43, 2.53], "C3–Sc(s)": [2.56], "H5–Sc(s)": [2.14], "C12–Sc(s)": [2.67], "H14–Sc(s)": [2.22]}, "own_bonds_Å": {"C1–C3": 1.54, "C3–C6": 1.54, "C6–C9": 1.53, "C1–C12": 1.55, "C9–C12": 1.54}, "bader_charge_e": -0.7, "bader_charges_e": {"C1": -0.42, "C3": -0.04, "C6": 0.05, "C9": 0.04, "C12": -0.03}, "work_function_eV": {"clean": 2.93, "with_it": 2.74}, "d_band_centre_of_the_bonded_atoms_when_clean_eV": 1.38, "largest_move_of_a_slab_atom_Å": 0.28, "wavenumbers_cm-1": "56 67 99 125 178 187 271 345 544 610 806 823 841 854 897 901 956 999 1012 1015 1142 1150 1204 1232 1268 1287 1295 1328 1386 1421 1428 1434 1444 2545 2626 2892 2920 2934 2942 2955 2979 2989", "poses_and_their_eV_above_it_on_the_structures_mesh": [["C to 2 Sc; C to 1 Sc (×2); H to 1 Sc (×2)", 0.0], ["C to 2 Sc; C to 1 Sc; H to 1 Sc", 0.08]], "structure_Å": "C1 0.00 0.00 2.05; H2 -0.88 0.61 2.31; C3 1.26 0.64 2.67; H4 1.12 1.70 2.94; H5 2.18 0.61 2.00; C6 1.64 -0.24 3.87; H7 2.71 -0.16 4.14; H8 1.05 0.07 4.75; C9 1.23 -1.64 3.42; H10 1.96 -2.02 2.69; H11 1.15 -2.36 4.25; C12 -0.11 -1.40 2.70; H13 -0.95 -1.45 3.41; H14 -0.29 -2.27 2.00; Sc(s) -0.96 -1.21 0.17; Sc(s) 1.22 1.16 0.16"}, "run_times": ["a search for a fragment's poses with the learned potential PET-MAD (78 atoms): 613 s on 16 vCPUs (AMD EPYC).", "relaxations with a learned potential, and not DFT (78 atoms): 26 s on one shared H100.", "rev-vdW-DF2 relaxation of a slab, 6 runs (64 to 78 atoms): 66 to 510 s each on 16 vCPUs (AMD EPYC, Intel Xeon).", "rev-vdW-DF2 single point on a slab, with a search for lower electronic states, 4 runs (64 to 78 atoms): 26 to 670 s each on 16 vCPUs (AMD EPYC, Intel Xeon).", "r²SCAN+rVV10 single point on a slab, with a search for lower electronic states, 2 runs (64 to 78 atoms): 99 to 133 s each on 16 vCPUs (AMD EPYC).", "optB88-vdW single point on a slab, with a search for lower electronic states, 2 runs (64 to 78 atoms): 34 to 60 s each on 16 vCPUs (AMD EPYC).", "RPBE single point on a slab, with a search for lower electronic states, 2 runs (64 to 78 atoms): 48 to 57 s each on 16 vCPUs (Intel Xeon).", "rev-vdW-DF2 force constants of an adsorbate by finite differences in the DFT code, 3 runs (78 atoms): 548 to 1,154 s each on 16 vCPUs (AMD EPYC, Intel Xeon)."]}